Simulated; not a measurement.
{"formula": "In3(BF4)F2", "space_group": "Cmcm", "property": "Seebeck coefficient against doping and temperature", "of": {"carriers": "electrons"}, "method": {"name": "Boltzmann equation at a constant relaxation time, on r²SCAN's bands with spin–orbit coupling and without rVV10", "program": "The DFT code and BoltzTraP2 26.3.1", "known_error": "In our only tests with gaps over 1 eV in r²SCAN, on three oxides and TiCoSb, whose gaps reach 2.2 eV, it fell short of all 14 measured coefficients, typically by a third."}, "notes": ["BoltzTraP2 interpolated the bands from 303 k-points that symmetry leaves distinct, and misses further points near the edges by about 1 meV.", "Each mass is that of one parabolic band with as many electrons and the same conductivity or Seebeck coefficient.", "The values without an axis are for grains of all orientations side by side.", "While one sign of carrier conducts, the coefficient depends on how the relaxation time changes with energy, and not on its length. The second set of values has scattering in proportion to the density of states, which in doped crystals missed measurements by more, nearly always falling short, and sometimes had the wrong sign.", "The highest power factor is sought among the dopings of 10¹⁷ to 10²¹ per cm³ that give the coefficient the carriers' own sign, and leave the Fermi level within 0.5 eV of the gap.", "Doping only moves the Fermi level in the static crystal's bands, which is crude at 10²¹ per cm³. Phonon drag and polarons are left out, and whether the crystal can be so doped or so heated isn't calculated.", "The remaining notes are on the crystal's structure and ground state.", "The gap of a halide in r²SCAN+rVV10 is typically 25 to 35% too narrow, by our tests."], "values": {"net_doping_per_cm3": [1e+18, 1e+19, 1e+20, 1e+21], "seebeck_coefficient_microvolt_per_K": {"300 K": [-552, -355, -168, -50], "600 K": [-642, -444, -251, -95], "900 K": [-696, -498, -302, -127]}, "seebeck_coefficient_with_scattering_by_density_of_states_microvolt_per_K": {"300 K": [-506, -310, -129, -10], "600 K": [-588, -390, -198, -47], "900 K": [-639, -441, -246, -81]}, "seebeck_coefficient_by_axis_microvolt_per_K": {"a": {"300 K": [-553, -356, -170, -58], "600 K": [-649, -451, -258, -106], "900 K": [-706, -508, -312, -136]}, "b": {"300 K": [-565, -368, -177, -24], "600 K": [-636, -438, -241, -56], "900 K": [-671, -473, -275, -84]}, "c": {"300 K": [-548, -351, -164, -41], "600 K": [-633, -435, -242, -85], "900 K": [-686, -487, -292, -119]}}, "conductivity_over_relaxation_time_1e18_per_ohm_m_s": {"300 K": [0.036, 0.36, 3.5, 30], "600 K": [0.033, 0.33, 3.3, 28], "900 K": [0.031, 0.3, 3.0, 26]}, "conductivity_over_relaxation_time_by_axis_1e18_per_ohm_m_s": {"a": {"300 K": [0.056, 0.56, 5.5, 51], "600 K": [0.054, 0.54, 5.3, 50], "900 K": [0.051, 0.51, 5.1, 48]}, "b": {"300 K": [0.0095, 0.095, 0.99, 7.8], "600 K": [0.0093, 0.093, 0.92, 6.6], "900 K": [0.0079, 0.079, 0.77, 5.6]}, "c": {"300 K": [0.042, 0.42, 4.1, 30], "600 K": [0.037, 0.37, 3.6, 28], "900 K": [0.033, 0.32, 3.2, 26]}}, "fermi_level_above_the_conduction_band_bottom_eV": {"300 K": [-0.1, -0.04, 0.03, 0.21], "600 K": [-0.26, -0.14, -0.01, 0.19], "900 K": [-0.44, -0.26, -0.08, 0.17]}, "conductivity_mass_in_electron_masses": {"300 K": [0.79, 0.79, 0.8, 0.95], "600 K": [0.84, 0.84, 0.86, 1.0], "900 K": [0.92, 0.92, 0.94, 1.1]}, "seebeck_mass_in_electron_masses": {"300 K": [1.6, 1.6, 1.6, 1.7], "600 K": [1.6, 1.6, 1.6, 1.7], "900 K": [1.6, 1.6, 1.6, 1.6]}, "highest_power_factor_over_relaxation_time_1e10_W_per_m_K2_s": {"300 K": 10, "600 K": 27, "900 K": 44}, "doping_at_that_power_factor_per_cm3": {"300 K": 2e+20, "600 K": 5e+20, "900 K": 7e+20}, "seebeck_coefficient_at_that_power_factor_microvolt_per_K": {"300 K": -138, "600 K": -138, "900 K": -155}, "gap_of_these_bands_eV": 2.18}, "structure": {"cell": {"a": 8.634, "b": 15.409, "c": 5.598}, "sites": [["In", "4c", 0, 0.0933, 0.25], ["In", "8g", 0.2529, 0.8801, 0.25], ["B", "4c", 0, 0.6374, 0.25], ["F", "8e", 0.1577, 0, 0], ["F", "8f", 0, 0.4159, 0.5444], ["F", "8g", 0.1334, 0.688, 0.25]], "relaxed_in": "r²SCAN+rVV10", "starting_structure": "a calculated one from the Alexandria database"}, "ground_state": {"method": "r²SCAN+rVV10", "program": "dft", "energy_above_hull_meV_per_atom": 74, "magnetic_order": "none"}, "notes_on_the_results": {"notes": ["The bands have a gap of 2.18 eV, against a gap of 2.20 eV without spin–orbit coupling.", "Within 0.3 eV of their bottom, the conduction bands have minima at a point near k = (0, 0, 0.28) (2 valleys). Here k is in the reciprocal axes of the conventional cell. Valleys with a barrier of under 15 meV between them count as one."]}, "run_times": {"this_property": ["r²SCAN single point, 2 runs (20 atoms): 10 s (24 k-points) and 23 s (120 k-points) on 4 vCPUs (AMD EPYC).", "r²SCAN single point with band energies, 2 runs (20 atoms, 24 k-points): 7 s (bands at 27 k-points) and 12 s (bands at 47 k-points) on 16 vCPUs (AMD EPYC).", "r²SCAN single point with band energies (20 atoms, 24 k-points, bands at 17 k-points): 15 s on 4 vCPUs (AMD EPYC).", "r²SCAN+SOC single point with band energies, 3 runs (20 atoms, 24 k-points): from 43 s (bands at 27 k-points) to 2.6 min (bands at 176 k-points) on 16 vCPUs (Intel Xeon), summing to 5.3 min.", "BoltzTraP2, band interpolation and Boltzmann transport (20 atoms, 8 bands, 303 irreducible k-points): 6 s on 4 vCPUs (AMD EPYC).", "BoltzTraP2, band interpolation and search for valleys (20 atoms, 8 bands, 303 irreducible k-points): 3 s on 4 vCPUs (AMD EPYC).", "Together these used 94 vCPU-minutes."]}}